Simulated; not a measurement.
{"formula": "KTl2CrF6", "space_group": "Fm-3m", "property": "refractive index and optical absorption", "method": {"name": "r²SCAN+U by independent particles, moved to HSE06's gap, without excitons, local fields, phonons or spin–orbit coupling", "program": "dft", "known_error": "We have no test on magnets, and in our tests on 54 other crystals with direct gaps over 1.2 eV, it missed the refractive index measured below the gap by 3% on average."}, "notes": ["In a magnet one shift for all transitions is crude, and those within an ion's own shell, which colour many such crystals, are missing. If p, d or f levels of Tl form a band edge, spin–orbit coupling mixes them, which can brighten a weak or forbidden transition, though not one that parity forbids.", "Spin–orbit coupling, which is left out, narrows the band gap by an estimated 0.21 eV, and may move the onsets by as much.", "The onsets share the error of HSE06's gap. In our tests on 44 magnetic insulators of 3d metals, HSE06 missed the measured gap, mostly an edge of absorption, by 0.7 eV on average, and was usually too wide.", "The remaining notes are on the crystal's structure and ground state.", "In our tests on five chlorides and bromides, the gap in r²SCAN with a U was up to 1.5 eV too narrow. We have tested no fluoride, whose gap may be several eV too narrow.", "With spin–orbit coupling a gap in r²SCAN+U is usually too narrow, so it needn't be nearer the real one than the gap without.", "r²SCAN+U can choose the wrong magnetic order, or give one to a crystal that really has none."], "caution": "The crystal's structure or ground state is in some doubt; see the notes after the results.", "structure": {"cell": {"a": 8.803}, "sites": [["K", "4a", 0, 0, 0], ["Tl", "8c", 0.25, 0.25, 0.25], ["Cr", "4b", 0.5, 0.5, 0.5], ["F", "24e", 0.2829, 0, 0]], "relaxed_in": "r²SCAN+U (U = 1 eV on Cr)", "starting_structure": "a calculated one from the Materials Project"}, "values": {"refractive_index_at_long_wavelengths": 1.69, "electronic_permittivity": 2.85, "refractive_index_at_589_nm": 1.71, "abbe_number": 43, "onset_of_direct_absorption_at_1_per_μm_eV": 5.42, "onset_above_band_gap_eV": 0.8, "onset_of_direct_absorption_at_10_per_μm_eV": 6.49, "direct_absorption_at_589_nm_per_μm": 0, "efficiency_of_an_ideal_solar_cell_0.5_μm_thick_by_direct_absorption_percent": 0.0}, "ground_state": {"method": "r²SCAN+U", "program": "dft", "energy_above_hull_meV_per_atom": 0, "magnetic_order": "ferromagnetic", "kind_of_order_is_decided_in_this_method": false}, "notes_on_the_results": {"notes": ["Every transition is moved up by 1.31 eV, which makes the least direct gap 4.63 eV, as in HSE06. That is also its band gap.", "The transition across r²SCAN+U's least direct gap, at X, is forbidden or nearly so: its Kane energy 2|p|²/m is under 0.01 eV. The first transition at that point whose mean Kane energy is 1 eV or more lies 1.63 eV higher.", "Direct absorption that is under 1 per μm, but can still matter in a thick piece, begins at the least direct gap of 4.63 eV.", "Up to 12 eV, the mean ε₂, smoothed by 0.1 eV, has peaks of 5.8 at 8.7 eV, 5.3 at 9.5 eV and 2.4 at 11.1 eV.", "The remaining notes are on the crystal's structure and ground state.", "The magnetic order is undecided, since the lowest states are too close to rank with confidence.", "The gap depends on the order: in r²SCAN+U and on the same k-points, another state, with opposed spins and no net moment, has a gap that is 0.07 eV wider."]}, "run_times": {"this_property": ["HSE06 single point with band energies (10 atoms, 3×3×3 k-mesh, bands at 3 k-points, spin-polarised): 11 s on 16 vCPUs (Intel Xeon).", "r²SCAN+U single point with independent-particle optics (10 atoms, 6×6×6 k-mesh, 87 bands, k·p interpolation between the k-points, spin-polarised): 63 s on 4 vCPUs (Intel Xeon).", "r²SCAN+U single point with independent-particle optics (10 atoms, 6×6×6 k-mesh, 1 k-point for the optics, 23 empty bands, spin-polarised): 35 s on 4 vCPUs (Intel Xeon).", "Together these used 9.5 vCPU-minutes."]}}